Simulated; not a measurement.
{"formula": "La3Ni2B2N3", "space_group": "I4/mmm", "property": "plasma frequency and Fermi velocity", "method": {"name": "r²SCAN", "program": "The DFT code and BoltzTraP2 26.3.1", "known_error": "In our tests on 28 metals, its plasma frequencies missed the measured ones by 13% in the median and were mostly too high, most of all in the magnets Fe and FeSn, at 1.7 and 2.6 times the measured."}, "notes": ["BoltzTraP2 interpolated the bands from 335 irreducible k-points. The sums over the Fermi surface are at 300 K, without spin–orbit coupling. The plasma frequency is Drude's, unscreened. All electrons are taken to have one mean free path λ, which isn't calculated. Correlations that make electrons heavier are left out."], "structure": {"cell": {"a": 3.761, "c": 19.882}, "sites": [["La", "2a", 0, 0, 0], ["La", "4e", 0, 0, 0.3691], ["Ni", "4d", 0, 0.5, 0.25], ["B", "4e", 0, 0, 0.2006], ["N", "2b", 0, 0, 0.5], ["N", "4e", 0, 0, 0.1279]], "relaxed_in": "r²SCAN", "starting_structure": "a measured one from the Crystallography Open Database"}, "values": {"plasma_frequency_eV": 4.17, "rms_fermi_velocity_1e5_m_per_s": 5.15, "resistivity_times_mean_free_path_1e-16_ohm_m2": 15.0, "lowest_plasma_frequency_eV": 2.52, "highest_plasma_frequency_eV": 4.79, "resistivity_times_mean_free_path_along_best_axis_1e-16_ohm_m2": 11.4, "resistivity_times_mean_free_path_along_worst_axis_1e-16_ohm_m2": 39.1}, "ground_state": {"method": "r²SCAN", "program": "dft", "energy_above_hull_meV_per_atom": 14, "magnetic_order": "none"}, "notes_on_the_results": {"notes": ["The plasma frequency is 4.79 eV in the ab plane and 2.52 along c, with a root mean square of 4.17.", "The resistivity times λ is 11.4 × 10⁻¹⁶ Ω m² in the ab plane and 39.1 along c, with a harmonic mean of 15.0."]}, "run_times": {"this_property": ["r²SCAN single point with band energies (10 atoms, 324 k-points, bands at 65 k-points): 9 s on 4 vCPUs (AMD EPYC).", "r²SCAN single point with band energies, 4 runs (10 atoms, 324 k-points): from 8 s (bands at 335 k-points) to 19 s (bands at 157 k-points) on 16 vCPUs (AMD EPYC), summing to 49 s.", "BoltzTraP2, band interpolation and Boltzmann transport, 3 runs (10 atoms, 4 bands): from 4 s (65 irreducible k-points) to 5 s (335 irreducible k-points) on 4 vCPUs (AMD EPYC), summing to 13 s.", "Together these used 15 vCPU-minutes."]}}